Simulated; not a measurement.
{"formula": "La3AgAl3Sn2", "space_group": "P-62m", "property": "electric field gradients and quadrupole couplings", "method": {"name": "r²SCAN", "program": "dft", "known_error": "In our tests on 74 crystals, 83 quadrupole couplings of various elements lay typically 10% from the measured ones, and within 25% four times in five, though small ones can be far off."}, "notes": ["The gradients are for atoms at rest. Vzz is the tensor's principal value of largest size. A coupling is the size of eQVzz/h, for the isotope's tabulated quadrupole moment Q (Stone, IAEA, INDC(NDS)-0833, 2021).", "Spin–orbit coupling is left out, which can move the gradients at and beside Sn. In our tests it moved some heavy elements' by next to nothing, and Bi's in Bi₂Se₃ by over half."], "caution": "Some of these results are doubtful; see the notes after them.", "values": {"sites": {"La": {"Vzz_1e21_V_per_m2": 5.03, "asymmetry": 0.63, "isotope": "139La", "quadrupole_coupling_size_MHz": 25.0, "highest_NQR_line_MHz": 5.14}, "Ag": {"Vzz_1e21_V_per_m2": -4.26, "asymmetry": 0.0}, "Al": {"Vzz_1e21_V_per_m2": 1.16, "asymmetry": 0.49, "Vzz_axis": "at right angles to c", "isotope": "27Al", "quadrupole_coupling_size_MHz": 4.13, "highest_NQR_line_MHz": 1.19}, "Sn": {"Vzz_1e21_V_per_m2": -20.4, "asymmetry": 0.0}}}, "structure": {"cell": {"a": 7.614, "c": 4.597}, "sites": [["La", "3f", 0.4011, 0, 0], ["Ag", "1a", 0, 0, 0], ["Al", "3g", 0.7802, 0, 0.5], ["Sn", "2d", "1/3", "2/3", 0.5]], "relaxed_in": "r²SCAN", "starting_structure": "a guess, made by putting other elements into a known structure and scaling its cell"}, "ground_state": {"method": "r²SCAN", "program": "dft", "energy_above_hull_meV_per_atom": 75, "magnetic_order": "none"}, "notes_on_the_results": {"notes": ["By Löwdin's projections, Al's p orbital along the axis of Vzz holds 0.66 electrons, and the two across it 0.79 each on average. These counts move charge from anions to cations, so they compare only between sites with like neighbours, and to about 0.03 electron. In our tests an imbalance of under 0.2 electron followed the gradient poorly.", "At La, Ag and Sn, a coarser mesh of k-points may change the gradient by up to a quarter, or by 0.04 × 10²¹ V/m² where it is small."]}, "run_times": {"this_property": ["r²SCAN single point with electric field gradients (9 atoms, 2,178 k-points): 21 s on 16 vCPUs (AMD EPYC).", "r²SCAN single point with electric field gradients (9 atoms, 1,134 k-points): 42 s on 4 vCPUs (AMD EPYC).", "r²SCAN single point (9 atoms, 539 k-points): 29 s on 4 vCPUs (AMD EPYC).", "Together these used 10 vCPU-minutes."]}}